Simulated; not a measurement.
{"formula": "Ba2MgB6O12", "space_group": "R-3", "property": "Bader charges", "method": {"name": "r²SCAN, with Bader's analysis of the density", "program": "our DFT code", "known_error": "In our tests on over 100 crystals, our DFT code's and VASP's mean charges of an element differed by 0.01 e in the median, and by about 0.3 e at most, in perchlorates, where our DFT code's match a calculation with all the electrons."}, "notes": ["A Bader charge is not an oxidation state: in a salt it's usually smaller, and in an alloy it also counts how the atoms share the space.", "Our own script averages the atoms' charges, and gives any maximum of the density on a bond between two like atoms of a non-metal or metalloid to those atoms.", "The remaining notes are on the crystal's structure and ground state.", "The gap in r²SCAN is typically 20 to 30% too narrow, by our tests."], "values": {"mean_charges_e": {"Ba": 1.68, "Mg": 1.78, "B": 2.41, "O": -1.63}, "mean_basin_volumes_Å3": {"Ba": 23.6, "Mg": 4.8, "B": 1.5, "O": 14.9}}, "structure": {"cell": {"a": 7.079, "c": 16.611}, "sites": [["Ba", "6c", 0, 0, 0.2114], ["Mg", "3a", 0, 0, 0], ["B", "18f", 0.0564, 0.2245, 0.5884], ["O", "18f", 0.005, 0.7674, 0.0794], ["O", "18f", 0.0534, 0.2153, 0.4115]], "relaxed_in": "r²SCAN", "starting_structure": "a measured one from the Crystallography Open Database"}, "ground_state": {"method": "r²SCAN", "program": "our DFT code", "energy_above_hull_meV_per_atom": 0, "magnetic_order": "none"}, "run_times": {"this_property": ["Our DFT code, r²SCAN single point with Bader charges (21 atoms, 162 k-points): 10 s on 16 vCPUs (AMD EPYC)."]}}